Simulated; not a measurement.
{"formula": "CdS", "space_group": "Fm-3m", "property": "lattice thermal conductivity", "of": {"temperature_K": 300}, "method": {"name": "the phonons' Boltzmann equation with three-phonon, four-phonon and isotope scattering, and wave-like tunnelling between branches, on forces from r²SCAN", "program": "The DFT code, phono3py 4.13 and FourPhonon 1.3, with our own scripts for the force constants", "known_error": "In our tests near 300 K, some in PBEsol, crystals that were too anharmonic for this method or had imaginary modes came out at 0.3 to 4 times the measured value."}, "notes": ["Wavevectors q are in the reciprocal axes of the conventional cell.", "The remaining notes are on the crystal's structure and ground state.", "A real form can lie above another if it is made at high pressure or temperature. DFT can also misrank two forms, as r²SCAN puts rutile above anatase, and hcp Co above bcc."], "caution": "Some of these results are doubtful; see the notes after them.", "structure": {"cell": {"a": 5.453}, "sites": [["Cd", "4a", 0, 0, 0], ["S", "4b", 0.5, 0.5, 0.5]], "relaxed_in": "r²SCAN", "starting_structure": "a calculated one from the Materials Project"}, "values": {"conductivity_W_per_m_K": null}, "ground_state": {"method": "r²SCAN", "program": "dft", "energy_above_hull_meV_per_atom": 80, "magnetic_order": "none"}, "notes_on_the_results": {"notes": ["The conductivity isn't settled, since at 300 K the calculated widths of its phonons are on average 11.9% of their frequencies, and we trust this perturbation theory only up to 8%. The fitted force constants give no imaginary phonon.", "The solution itself came to 2.23 W/(m K), as a mean over directions. That and the figures below may be far off, and count as no values. In our tests, crystals that were too anharmonic mostly came out at 0.4 to 0.9 times their measured conductivities, but CuI at 4 times. The force constants were fitted to the forces in 72 randomly displaced supercells, with Born charges found by perturbation theory with r²SCAN.", "The heat capacity is 1.95 MJ/(m³ K). In displacements as large as classical thermal motion's, the cubic forces are 25% of the harmonic ones. The strongest bonds set that figure, which says little of a loosely held atom. Over all the modes, most of which carry little heat, the phonons' widths are on average 11.9% of their frequencies. Four-phonon collisions make 12% of the scattering of those that carry the heat.", "Half of the heat is carried by phonons below 69 cm⁻¹, and nine tenths below 165, in a spectrum that reaches 277. Half is carried by free paths of over 3.3 nm, in modes that hold 6.0% of the heat capacity. Half is carried by phonons that are faster than 2.4 km/s, and half by those that live longer than 1.9 ps. These medians follow whichever modes still carry the heat, so more scattering can raise them.", "By frequency, in steps of 20 cm⁻¹ from zero, the shares of the heat are 10, 20, 13, 15, 8, 10, 6, 6, 5 and 3%, with 3% above 200. By branch, counted from the lowest at each wavevector, they are 28, 19, 30, 12, 10 and 1%.", "These are the 8 modes with the largest shares of the heat on this mesh of 9,261 wavevectors, each with its number of equivalent wavevectors, its frequency, speed and lifetime, and their joint share: branch 1 at q = (2/21, 0, 0), ×6, 14 cm⁻¹, 2.4 km/s, 130 ps, 4.2%; branch 2 at q = (2/21, 0, 0), ×6, 14 cm⁻¹, 2.4 km/s, 130 ps, 4.2%; branch 1 at q = (2/21, 2/21, 0), ×12, 20 cm⁻¹, 2.3 km/s, 69 ps, 3.5%; branch 3 at q = (1/21, 1/21, 1/21), ×8, 24 cm⁻¹, 4.7 km/s, 19 ps, 3.5%; branch 1 at q = (1/7, 1/21, 1/21), ×24, 23 cm⁻¹, 2.2 km/s, 20 ps, 1.7%; branch 1 at q = (4/21, 2/21, 0), ×24, 30 cm⁻¹, 2.0 km/s, 23 ps, 1.4%; branch 3 at q = (2/21, 2/21, 0), ×12, 39 cm⁻¹, 4.5 km/s, 6.9 ps, 1.4%; branch 3 at q = (1/7, 1/7, 1/21), ×24, 58 cm⁻¹, 4.2 km/s, 4.0 ps, 1.1%. The modes nearest Γ also stand for the longer waves that the mesh misses, so their shares, and those of the lowest frequencies, depend on the mesh.", "It would be 12% higher without four-phonon scattering, the same with one isotope of each element, and the same by relaxation times. Tunnelling between modes gives 12% of it, or 0.27 W/(m K), which is left out of the shares of the heat above. Our own correction for the longest sound waves, which phono3py's mesh samples poorly, gives 6% of the conductivity. In grains of 100 nm, whose walls scatter every phonon, it is 1.90 W/(m K), or 85% as much. Of the heat in those grains, tunnelling aside, half is carried below 79 cm⁻¹ and nine tenths below 171, and the lowest three branches carry 73%. Tunnelling isn't calculated again for the mean values without four-phonon scattering, with one isotope of each element and in grains, but is held at 0.27 W/(m K).", "By the fitted force constants, the lowest optical mode at Γ is 140 cm⁻¹, with 78% of its kinetic energy on S and 22% on Cd; and the lowest mode of the waves that double the cell, at X, is 59 cm⁻¹, moving the atoms mostly across the wavevector, with 92% of its kinetic energy on Cd.", "At 300 K its phonons are strongly damped. Heat then also shifts their frequencies, which is left out, and can change the value by a third or more.", "A separate calculation of its harmonic spectrum, by frozen waves, found no imaginary mode at its own wavevectors.", "The remaining notes are on the crystal's structure and ground state.", "The crystal lies 80 meV per atom above another structure of this formula, a measured one (COD 1011054) in space group P6_3mc.", "At its size, the gap in r²SCAN is typically 20 to 40% too narrow, by our tests, and can be under half the real one."]}, "run_times": {"this_property": ["Drawing of randomly displaced supercells: 1 s on 4 vCPUs (AMD EPYC).", "r²SCAN single point, 70 runs: from 10 s (18 atoms, 12 k-points) to 31 s (28 atoms, 18 k-points) on 4 vCPUs (AMD EPYC), summing to 20 min.", "r²SCAN single point, 6 runs: from 13 s (32 atoms, 15 k-points) to 19 s (30 atoms, 3×3×3 k-mesh) on 16 vCPUs (AMD EPYC), summing to 94 s.", "r²SCAN DFPT permittivity and Born charges with their ground state (2 atoms, 7×7×7 k-mesh, further k-points of its own for the field's response): 9 s on 4 vCPUs (AMD EPYC).", "phono3py and FourPhonon, phonon Boltzmann transport with three-phonon scattering and randomly sampled four-phonon processes, after a fit of force constants to given forces (2 atoms, 9,261 three-phonon q-points): 2.0 min on 16 vCPUs (AMD EPYC).", "Together these used 2.3 vCPU-hours."]}}